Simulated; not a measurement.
{"formula": "YPtCuIn", "space_group": "F-43m", "property": "relaxed structure and formation energy", "method": {"name": "r²SCAN", "program": "our DFT code", "known_error": "On alloys and other crystals with few anions or none in our tests, it missed measured formation enthalpies by 0.05 eV per atom and volumes by 1.5% on average. Its competing phases and elements may have used any of our builds. Put on one zero, their energies agreed within 0.13 meV per atom in nine of ten, but about one magnetic run in fifty ended in another state."}, "notes": ["A learned potential took the relaxation's first steps, and DFT finished it. No distortion of lower symmetry was looked for, except any that an order of spins or orbitals brings, so the crystal may be unstable against one.", "The values with spin–orbit coupling rest on a further run, with no atom moved. All the others leave it out. In our tests on six compounds, our DFT code and VASP differed by 0.01 eV per atom on average in the coupling's effect on the formation energy.", "The hull is built from a list of measured and predicted phases of these elements, in the same method. Most of those were relaxed by a learned potential and then loosely by DFT, which in a few left the potential's cell as it was.", "In our tests the cohesive energies of 22 transition metals missed by 0.4 eV per atom on average, and a compound carries its elements' errors in proportion.", "The states at the Fermi level are averaged over about 0.1 eV.", "The formation energy is relative to hcp Y (ferromagnetic in r²SCAN, unlike the real metal; the moments lower that metal by about 40 meV per Y atom), fcc Pt, fcc Cu and tetragonal In.", "Our list of phases has no other structure of this formula, so none was compared."], "structure": {"cell": {"a": 6.698}, "sites": [["Y", "4a", 0, 0, 0], ["Pt", "4c", 0.25, 0.25, 0.25], ["Cu", "4d", 0.75, 0.75, 0.75], ["In", "4b", 0.5, 0.5, 0.5]], "relaxed_in": "r²SCAN", "before_relaxation": {"source": "a calculated one from the Open Quantum Materials Database", "space_group": "F-43m", "cell": {"a": 6.746}, "sites": [["Y", "4a", 0, 0, 0], ["Pt", "4c", 0.25, 0.25, 0.25], ["Cu", "4d", 0.75, 0.75, 0.75], ["In", "4b", 0.5, 0.5, 0.5]]}}, "values": {"formation_energy_eV_per_atom": -0.69, "energy_above_hull_meV_per_atom": 154, "cohesive_energy_eV_per_atom": 4.71, "band_gap_eV": 0.0, "states_at_fermi_level_per_eV_per_atom": 0.48, "unenhanced_sommerfeld_coefficient_mJ_per_K2_per_mol_of_atoms": 1.14, "density_g_per_cm3": 10.22, "volume_Å3_per_atom": 18.78, "magnetic_order": "none", "formation_energy_with_spin_orbit_eV_per_atom": -0.674, "band_gap_with_spin_orbit_eV": 0.0, "states_at_fermi_level_with_spin_orbit_per_eV_per_atom": 0.47, "dimensions_of_bonding": 3, "is_polar": false, "nearest_neighbours_Å": {"Pt–In": 2.9, "Y–Cu": 2.9, "Y–Pt": 2.9}, "neighbours": {"Y": "4 Pt at 2.90 Å, 4 Cu at 2.90 Å and 6 In at 3.35 Å", "Pt": "4 Y at 2.90 Å, 4 In at 2.90 Å and 6 Cu at 3.35 Å", "Cu": "4 Y at 2.90 Å, 4 In at 2.90 Å and 6 Pt at 3.35 Å", "In": "4 Pt at 2.90 Å, 4 Cu at 2.90 Å and 6 Y at 3.35 Å"}, "lowest_mixture_of_other_formulas": [{"formula": "YPtIn", "space_group": "P-62m", "share_of_atoms": 0.75, "formation_energy_eV_per_atom": -1.126, "structure_is_from": "the Materials Project"}, {"formula": "Cu", "share_of_atoms": 0.25}], "energy_above_that_mixture_meV_per_atom": 154}, "notes_on_the_results": {"notes": ["No lower state came from starting with parallel or opposed spins."]}, "run_times": {"relaxation_and_ground_state": ["The learned potential PET-MAD, first guess at the structure, which DFT may not use (4 atoms): 11 s on 4 vCPUs (Intel Xeon).", "Our DFT code, r²SCAN single point, 8 runs: from 4 s (4 atoms, 432 k-points, light settings) to 16 s (8 atoms, 256 k-points, spin-polarised, light settings) on 4 vCPUs (Intel Xeon), summing to 59 s.", "Our DFT code, r²SCAN relaxation, 2 runs (4 atoms): 7 s (8×8×8 k-mesh, 4 steps) and 10 s (14×14×14 k-mesh, 2 steps) on 4 vCPUs (Intel Xeon).", "Our DFT code, r²SCAN single point with band energies (4 atoms, 9×9×9 k-mesh, bands at 108 k-points): 8 s on 4 vCPUs (Intel Xeon).", "Our DFT code, r²SCAN single point with density of states (4 atoms, 12×12×12 k-mesh): 8 s on 4 vCPUs (Intel Xeon).", "Our DFT code, r²SCAN+SOC single point with density of states (4 atoms, 12×12×12 k-mesh): 11 s on 16 vCPUs (Intel Xeon).", "Together these used 9.8 vCPU-minutes."]}}